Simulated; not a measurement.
{"formula": "Sr3CaBr8", "space_group": "R-3m", "property": "spin–orbit splittings at the band edges", "method": {"name": "r²SCAN with spin–orbit coupling", "program": "dft", "known_error": "In our tests on 11 semiconductors with no atom heavier than tellurium, r²SCAN's split-off energies were typically 5% under the measured ones (in Carrier and Wei, arXiv:cond-mat/0403409), while its gaps are usually too narrow, and its spin splittings have had only one test against measurement (Sakano et al., arXiv:1205.3005)."}, "notes": ["The bands, and so the gap, were made self-consistent with spin–orbit coupling, with no atom moved.", "The crystal has an inversion, which with time reversal keeps every level twofold, so no band's spins are split.", "The remaining notes are on the crystal's structure and ground state.", "The gap of a halide in r²SCAN+rVV10 is typically 25 to 35% too narrow, by our tests."], "values": {"r²SCAN_gap_without_the_coupling_eV": 4.92, "r²SCAN_gap_with_the_coupling_eV": 4.85, "valence_top_at": "Γ", "conduction_bottom_at": "Γ", "valence_spin_splitting_meV": 0, "valence_spin_splitting_coefficient_α_eV_Å": 0, "conduction_spin_splitting_meV": 0, "conduction_spin_splitting_coefficient_α_eV_Å": 0}, "structure": {"cell": {"a": 9.032, "c": 17.873}, "sites": [["Sr", "9d", 0.5, 0, 0.5], ["Ca", "3b", 0, 0, 0.5], ["Br", "6c", 0, 0, 0.2519], ["Br", "18h", 0.16, 0.84, 0.585]], "relaxed_in": "r²SCAN+rVV10", "starting_structure": "a calculated one from the Alexandria database"}, "ground_state": {"method": "r²SCAN+rVV10", "program": "dft", "energy_above_hull_meV_per_atom": 47, "magnetic_order": "none"}, "notes_on_the_results": {"notes": ["Without the coupling, neither edge is a threefold level that lies clear of the other bands, so no split-off energy is given."]}, "run_times": {"this_property": ["r²SCAN single point, 2 runs (12 atoms): 6 s (3×3×3 k-mesh) and 9 s (80 k-points) on 4 vCPUs (AMD EPYC).", "r²SCAN single point with band energies, 2 runs (12 atoms, 3×3×3 k-mesh): 6 s (bands at 3 k-points) and 17 s (bands at 42 k-points) on 4 vCPUs (AMD EPYC).", "r²SCAN+SOC single point with band energies (12 atoms, 3×3×3 k-mesh, with a search for the band edges over many further k-points): 8 s on 16 vCPUs (AMD EPYC).", "Together these used 4.7 vCPU-minutes."]}}